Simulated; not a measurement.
{"formula": "CrRu3Ga2", "space_group": "P4/mmm", "property": "magnetic ground state among collinear orders", "method": {"name": "r²SCAN", "program": "dft", "known_error": "On metals of V to Ni other than oxides and halides in our tests, it told rightly whether a magnet has a net moment or is an antiferromagnet in 82 of 96, made strong magnets' net moments 14% too large on average, and gave moments to 13 of 22 that have no magnetic order. Its competing phases and elements may have used any of our builds. Put on one zero, their energies agreed within 0.13 meV per atom in nine of ten, but about one magnetic run in fifty ended in another state."}, "notes": ["The moments are spins alone, and a site's is that within a sphere whose radius is about 0.4 of its atom's shortest bond.", "A label such as Ru1 counts that element's sites, in the structure's order.", "The polarisation is averaged over about 0.1 eV.", "Moments that are too large can reverse the polarisation's sign, as they do in iron.", "r²SCAN puts the magnetic metals Cr, Fe and Co too low in energy beside many of their compounds, so one that has been made can seem unstable, most of all where that element is among its competing phases.", "In our tests r²SCAN made most magnetic metals' net moments too large, a few by over half. A weak moment can be several times too large, and even a large one may not be real."], "caution": "Some of these results are doubtful; see the notes after them.", "structure": {"cell": {"a": 2.975, "c": 9.039}, "sites": [["Cr", "1a", 0, 0, 0], ["Ru", "1d", 0.5, 0.5, 0.5], ["Ru", "2h", 0.5, 0.5, 0.1644], ["Ga", "2g", 0, 0, 0.3348]], "relaxed_in": "r²SCAN", "starting_structure": "a calculated one from the Alexandria database"}, "values": {"magnetic_order": "ferromagnetic", "kind_of_order_is_decided_in_this_method": true, "net_moment_μB_per_formula_unit": 1.44, "magnetisation_T": 0.21, "site_moments_μB": {"Cr": 2.06, "Ru1": -0.09, "Ru2": -0.29}, "spin_polarisation_at_fermi_level_percent": 39, "list_of_orders": [{"order": "parallel spins", "energy_meV_per_magnetic_atom": 0}, {"order": "spins opposed in none of the Cr–Cr pairs at 2.97 Å, none at 4.21 Å and half at 9.04 Å", "energy_meV_per_magnetic_atom": 5.6}, {"order": "spins opposed in none of the Cr–Cr pairs at 2.97 Å, none at 4.21 Å and all at 9.04 Å", "energy_meV_per_magnetic_atom": 16.3}, {"order": "spins opposed in half of the Cr–Cr pairs at 2.97 Å, all at 4.21 Å and none at 9.04 Å", "energy_meV_per_magnetic_atom": 37}, {"order": "spins opposed in all of the Cr–Cr pairs at 2.97 Å, none at 4.21 Å and none at 9.04 Å", "energy_meV_per_magnetic_atom": 78}]}, "ground_state": {"method": "r²SCAN", "program": "dft", "energy_above_hull_meV_per_atom": 24}, "notes_on_the_results": {"notes": ["By their coarse meshes of k-points, the list's energies can be several meV off.", "The opposed moments on Ru are too small to count in the order's name, and over 0.5 μB they would make it ferrimagnetic.", "This is the lowest state found from 13 collinear starts. The list's distances and energies, per Cr, are from rougher runs with fewer k-points, on the structure relaxed from parallel spins. With the two compared states relaxed and with the full k-points, the best other state of short period (spins opposed in none of the pairs at 2.97 Å, none at 4.21 Å and all at 9.04 Å) lies 15.6 meV per Cr higher. An order that turns over less often, as with two layers up and two down, or unevenly, as with one spin in four, lies closer to parallel spins, at +6.8 meV per Cr with the full k-points, but isn't counted as the best other state. The list leaves out further states, from +42 up."]}}